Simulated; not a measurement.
{"formula": "Y2Fe2B2CN", "space_group": "P4mm", "property": "plasma frequency and Fermi velocity", "method": {"name": "r²SCAN", "program": "The DFT code and BoltzTraP2 26.3.1", "known_error": "In our tests on 28 metals, its plasma frequencies missed the measured ones by 13% in the median and were mostly too high, most of all in the magnets Fe and FeSn, at 1.7 and 2.6 times the measured."}, "notes": ["BoltzTraP2 interpolated the bands from 1708 irreducible k-points. The sums over the Fermi surface are at 300 K, without spin–orbit coupling. The plasma frequency is Drude's, unscreened. All electrons are taken to have one mean free path λ, which isn't calculated. Correlations that make electrons heavier are left out.", "These are the figures of the magnetic order that is given, and can change much with that order.", "The remaining notes are on the crystal's structure and ground state.", "r²SCAN can give a metal moments that are too large, or that the real one lacks, and can choose the wrong order."], "structure": {"cell": {"a": 3.49, "c": 7.918}, "sites": [["Y", "1a", 0, 0, 0], ["Y", "1b", 0.5, 0.5, 0.324], ["Fe", "2c", 0.5, 0, 0.6678], ["B", "1a", 0, 0, 0.491], ["B", "1b", 0.5, 0.5, 0.8389], ["C", "1a", 0, 0, 0.305], ["N", "1b", 0.5, 0.5, 0.0204]], "relaxed_in": "r²SCAN", "starting_structure": "a calculated one from the Open Quantum Materials Database"}, "values": {"plasma_frequency_eV": 2.45, "rms_fermi_velocity_1e5_m_per_s": 3.25, "resistivity_times_mean_free_path_1e-16_ohm_m2": 30.3, "lowest_plasma_frequency_eV": 1.08, "highest_plasma_frequency_eV": 2.9, "resistivity_times_mean_free_path_along_best_axis_1e-16_ohm_m2": 22.0, "resistivity_times_mean_free_path_along_worst_axis_1e-16_ohm_m2": 125}, "ground_state": {"method": "r²SCAN", "program": "dft", "energy_above_hull_meV_per_atom": 60, "magnetic_order": "antiferromagnetic"}, "notes_on_the_results": {"notes": ["The plasma frequency is 2.90 eV in the ab plane and 1.08 along c, with a root mean square of 2.45. On their own k-mesh, these sums have 0.26 states per eV and atom at the Fermi level.", "The resistivity times λ is 22.0 × 10⁻¹⁶ Ω m² in the ab plane and 125 along c, with a harmonic mean of 30.3."]}, "run_times": {"this_property": ["r²SCAN single point with band energies, 12 runs (16 atoms, 484 k-points, spin-polarised): from 16 s (bands at 112 k-points) to 1.8 min (bands at 320 k-points) on 16 vCPUs, summing to 12 min.", "BoltzTraP2, band interpolation and Boltzmann transport, 5 runs (16 atoms): from 4 s (10 bands, 56 irreducible k-points) to 26 s (12 bands, 1,708 irreducible k-points) on 4 vCPUs (AMD EPYC), summing to 46 s.", "Together these used 3.2 vCPU-hours."]}}